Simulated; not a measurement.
{"formula": "IrAl", "space_group": "Pm-3m", "property": "relaxed structure and ground state", "method": {"name": "AM05", "program": "VASP 6.6.1", "in_general": "The crystal is relaxed with density functional theory in VASP, a plane-wave PAW code, using AM05, a GGA functional, with spin. DFT starts from a learned potential's guess (PET-MAD or PET-OMat) where that lies near the starting structure, and from the starting structure too where the guess goes far. A few collinear magnetic orders are tried wherever a moment survives, and the relaxation keeps the starting symmetry unless such an order lowers it. All this is at 0 K, for perfectly ordered crystals, without zero-point energy, spin–orbit coupling, a Hubbard U or long-range dispersion forces. VASP gives the energies, forces and stresses, and our own optimiser moves the atoms and the cell, with the stress corrected for the finite cutoff."}, "values": {"volume_Å3_per_atom": 13.3, "density_g_per_cm3": 13.69, "formation_energy_eV_per_atom": -0.917, "band_gap_eV": 0.0, "magnetic_order": "none"}, "structure": {"cell": {"a": 2.985}, "sites": [["Ir", "1a", 0, 0, 0], ["Al", "1b", 0.5, 0.5, 0.5]], "relaxed_in": "AM05", "starting_structure": "a calculated one from the Open Quantum Materials Database", "before_relaxation": {"space_group": "Pm-3m", "cell": {"a": 2.998}, "sites": [["Ir", "1a", 0, 0, 0], ["Al", "1b", 0.5, 0.5, 0.5]]}}, "notes_on_the_results": {"notes": ["Relaxed IrAl: space group Pm-3m, 2 atoms in the primitive cell, 13.30 Å³ per atom, 13.69 g/cm³", "Neighbours: Ir has 8 Al at 2.59 Å and 6 Ir at 2.98 Å. Al has 8 Ir at 2.59 Å and 6 Al at 2.98 Å.", "Formation energy: −0.917 eV per atom, from fcc Ir (space group Fm-3m) and fcc Al (space group Fm-3m).", "Magnetism: no moments. No lower state came from starting with parallel spins.", "Band gap (AM05): none, so it is a metal. Its electrons could fill whole bands, but these overlap the next by at least 1.73 eV. The density of states at the Fermi level, averaged over about 0.1 eV, is 0.20 per eV per atom."]}, "run_times": {"this_calculation": ["The learned potential PET-MAD, first guess at the structure, which DFT may not use (2 atoms): 12 s on 4 vCPUs (AMD EPYC).", "VASP, AM05 single point, 3 runs (2 atoms, light settings): from 7 s (1,458 k-points) to 29 s (256 k-points, spin-polarised) on 16 vCPUs, summing to 53 s.", "The learned potential PET-OMat, finite-difference Hessian to precondition DFT's relaxation, 2 runs (2 atoms): 9 to 12 s each on 4 vCPUs (AMD EPYC).", "VASP, AM05 relaxation, 2 runs (2 atoms, 3 steps): 26 s (13×13×13 k-mesh) and 32 s (4,394 k-points) on 16 vCPUs (AMD EPYC).", "VASP, AM05 single point with band energies (2 atoms, 13×13×13 k-mesh, bands at 146 k-points): 10 s on 16 vCPUs (Intel Xeon).", "Together these used 34 vCPU-minutes."]}}